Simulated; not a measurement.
{"material": "Al0.67Sc0.33N with La on 16.7% of the cation sites, as a (0001) film at +3% biaxial strain", "series": ["Wurtzites with 8 La on cation sites, in a cell of 48 formula units, as a film at +3% strain: the host changes", "Al0.67Sc0.33N with 8 X on cation sites, in a cell of 48 formula units, as a film at +3% strain: the element X changes", "Al0.67Sc0.33N with n La on cation sites, in a cell of 48 formula units, as a film at +3% strain: the number n changes", "Al0.67Sc0.33N with 8 La on cation sites, in a cell of 48 formula units, as a film: the strain changes"], "method": "Plane-wave PAW DFT in our DFT code, with static nuclei, in a neutral periodic cell of 48 formula units, Al24Sc16La8N48. Structures were searched with the learned potential PET-MAD, which also proposed the steps, and relaxed on r²SCAN+rVV10's forces at the k-point (¼, ¼, ¼). Values in r²SCAN, PBEsol and LDA are each relaxed again in that functional, on its own lattice, and HSE06's are single points on the r²SCAN+rVV10 structures. Energies, gaps and charges are taken on four k-points that include Γ, after a search for lower electronic states, which also tries spin in the main method, and in the others if the gap is narrow. A gap is between the last filled and the first empty level there, a defect's included. The smooth cutoff is centred at 570 eV, or 510 eV in HSE06. The film is a bulk cell with no surfaces, whose plane is held at this strain from the same composition's stress-free wurtzite phase (positive is tensile). Its height is free. The cations are in one fixed quasi-random arrangement. Coordinations are Hoppe's effective ones, with their weighted bond lengths. The layered structure is the wurtzite's own cell, relaxed with each column's mean buckling held at zero, so it needn't be a minimum. Two cells' levels are lined up by the mean electrostatic potential at their N atoms. There is no vibrational, surface or interface energy.", "known_errors": ["The checks against measurements give mean differences, for r²SCAN+rVV10 unless another method is named. Our marks were set beforehand. A value's is in brackets, and changes between compositions or stresses have to be within 50% of their size, with 80% going the right way.", "The lattice constant a, against AlScN and GaScN films: 0.8% off on 13 values (mark 1%); the changes are 31% off; 9 of 9 go the right way. This met our marks.", "The ratio c/a, against AlScN, AlBN, GaScN and ZnMgO films: 0.9% off on 20 values (mark 1.5%); the changes are 33% off; 12 of 12 go the right way. This met our marks.", "The HSE06 gap, against AlScN, AlBN, AlYN and ZnMgO films: 12% off on 13 values (mark 10%); the changes are 39% off; 7 of 8 go the right way. This missed our marks.", "The dopant's share past which rock salt is lower than wurtzite, against where it first appears in films: 33% off on 4 values (mark 25%). This missed our marks. It's 49% against 35 to 40% in AlScN, 37% against 58% in ZnMgO, and 19% against 30% in AlCrN.", "Other dopants weren't checked, nor the effects of vacancies or strain.", "VASP's r²SCAN+rVV10 differs by 1% on 7 energies (of 339 meV per formula unit on average).", "In undoped crystals, on 33 energies (of 350 meV per formula unit on average), the differences from the RPA are 3% for r²SCAN+rVV10, 5% for r²SCAN, 9% for PBEsol, 6% for LDA and 4% for HSE06.", "A doped cell's stress-free phases are searched twice, the second time harder. So a lower form may remain.", "Another quasi-random arrangement of the dopants changed 36 energies between phases by 5% on average, and 27 meV per formula unit at most."], "energy_over_the_wurtzite_phase_meV_per_formula_unit": {"layered hexagonal (held flat)": {"r²SCAN+rVV10": 143.1, "r²SCAN": 149.3, "PBEsol": 110.5, "LDA": 109.2, "HSE06": 145.2, "methods_agree_on_the_sign": "yes"}}, "lowest_of_these": {"r²SCAN+rVV10": "wurtzite", "r²SCAN": "wurtzite", "PBEsol": "wurtzite", "LDA": "wurtzite", "HSE06": "wurtzite"}, "changes": {"from": "Al0.67Sc0.33N with La on 16.7% of the cation sites, as a (0001) film at 0% biaxial strain", "the layered hexagonal (held flat) phase's energy over the wurtzite phase's, in meV per formula unit": {"r²SCAN+rVV10": -110.1, "r²SCAN": -107.6, "PBEsol": -104.5, "HSE06": -110.0, "methods_agree_on_the_sign": "yes among these, but there is no value in LDA", "note": "The other case's record lists a doubt on this."}, "the wurtzite phase's gap, in eV": {"r²SCAN+rVV10": -0.13, "r²SCAN": -0.13, "PBEsol": -0.13, "LDA": -0.16, "HSE06": -0.15, "methods_agree_on_the_sign": "yes"}, "the wurtzite phase's last filled and first empty levels, in eV": {"HSE06": [0.02, -0.13]}}, "phases": {"wurtzite": {"search": "PET-MAD relaxed 17 starts, of which 17 kept this phase, and r²SCAN+rVV10 refined 1.", "r²SCAN+rVV10": {"a_A": 3.519, "c_A": 4.976, "c_over_a": 1.414, "mean_u": 0.4163, "least_and_most_buckling_of_a_column_A": [0.13, 0.62], "volume_per_cation_site_A3": 26.68, "by_element": {"Al": {"coordination": 3.9, "bond_A": 1.939, "bader_charge_e": 2.47}, "Sc": {"coordination": 4.1, "bond_A": 2.138, "bader_charge_e": 1.89}, "La": {"coordination": 4.3, "bond_A": 2.402, "bader_charge_e": 1.82}, "N": {"coordination": 3.4, "bond_A": 2.014, "bader_charge_e": -2.17}}, "mean_stress_in_the_plane_GPa": 5.6}, "r²SCAN": {"a_A": 3.526, "c_A": 4.993}, "PBEsol": {"a_A": 3.522, "c_A": 4.928}, "LDA": {"a_A": 3.493, "c_A": 4.878}, "gap_eV": {"r²SCAN+rVV10": 2.35, "r²SCAN": 2.37, "PBEsol": 1.97, "LDA": 1.96, "HSE06": 3.09}}, "layered hexagonal (held flat)": {"r²SCAN+rVV10": {"a_A": 3.519, "c_A": 4.668, "c_over_a": 1.326, "mean_u": 0.5, "least_and_most_buckling_of_a_column_A": [0.0, 0.0], "volume_per_cation_site_A3": 25.03, "by_element": {"Al": {"coordination": 3.7, "bond_A": 1.931, "bader_charge_e": 2.48}, "Sc": {"coordination": 4.5, "bond_A": 2.124, "bader_charge_e": 1.87}, "La": {"coordination": 4.5, "bond_A": 2.374, "bader_charge_e": 1.78}, "N": {"coordination": 3.5, "bond_A": 2.007, "bader_charge_e": -2.16}}, "mean_stress_in_the_plane_GPa": -4.6}, "r²SCAN": {"a_A": 3.526, "c_A": 4.695}, "PBEsol": {"a_A": 3.522, "c_A": 4.618}, "LDA": {"a_A": 3.493, "c_A": 4.567}, "gap_eV": {"r²SCAN+rVV10": 1.42, "r²SCAN": 1.44, "PBEsol": 1.08, "LDA": 1.07, "HSE06": 2.02}, "last_filled_and_first_empty_levels'_shifts_from_the_wurtzite_phase_eV": {"HSE06": [0.6, -0.47]}}}, "r²SCAN+rVV10_structure_of_the_wurtzite_phase": {"cell_A": [[10.558, 0.0, 0.0], [0.0, 12.191, 0.0], [0.0, 0.0, 9.951]], "fractional_positions": {"Al": "0.0021 0.0069 0.0081; 0.1671 0.2342 0.0168; 0.9870 0.1456 0.2484; 0.9951 0.9966 0.5035; 0.9970 0.1455 0.7592; 0.1608 0.9302 0.2554; 0.0264 0.5044 0.5158; 0.0031 0.6784 0.7735; 0.1569 0.9253 0.7584; 0.3480 0.1623 0.2580; 0.5001 0.3978 0.2753; 0.5161 0.2461 0.5018; 0.3504 0.5003 0.0209; 0.4917 0.7596 0.0131; 0.4967 0.9271 0.2520; 0.4794 0.7608 0.4969; 0.4899 0.9184 0.7641; 0.8457 0.2362 0.0078; 0.6697 0.1734 0.2435; 0.8412 0.2276 0.5001; 0.6752 0.1558 0.7657; 0.8342 0.9286 0.2475; 0.6303 0.5064 0.4661; 0.8435 0.9256 0.7749", "Sc": "0.1790 0.4112 0.2275; 0.0072 0.4885 0.9953; 0.1686 0.7654 0.9843; 0.1573 0.7629 0.5128; 0.3245 0.0016 0.0023; 0.4927 0.2515 0.9847; 0.3327 0.9938 0.4870; 0.3309 0.1550 0.7388; 0.5059 0.4101 0.7076; 0.3339 0.6870 0.2365; 0.3427 0.5213 0.4730; 0.3314 0.6800 0.7492; 0.6653 0.0042 0.9911; 0.8520 0.3905 0.2776; 0.8288 0.7667 0.9915; 0.6464 0.6835 0.2370", "La": "0.1497 0.2473 0.4753; 0.1988 0.4130 0.7580; 0.0000 0.6713 0.2381; 0.6680 0.0159 0.4994; 0.8450 0.3945 0.7196; 0.6673 0.4797 0.0268; 0.8194 0.7487 0.5092; 0.6450 0.6635 0.7508", "N": "0.0002 0.9971 0.1961; 0.1681 0.2260 0.2125; 0.9698 0.1381 0.4355; 0.1763 0.4418 0.4533; 0.9974 0.9932 0.7003; 0.1485 0.2215 0.7102; 0.0036 0.1618 0.9556; 0.1903 0.4069 0.0034; 0.0020 0.4806 0.2001; 0.1781 0.7839 0.1930; 0.0074 0.6548 0.4764; 0.1492 0.9302 0.4468; 0.0200 0.5272 0.7204; 0.1537 0.7662 0.7334; 0.9997 0.6687 0.9713; 0.1505 0.9354 0.9472; 0.3333 0.0072 0.2193; 0.5007 0.2511 0.2000; 0.3706 0.1622 0.4520; 0.4925 0.3996 0.4652; 0.3271 0.9873 0.7108; 0.5232 0.2301 0.6984; 0.3216 0.1687 0.9518; 0.4763 0.4175 0.9280; 0.3673 0.4992 0.2146; 0.4904 0.7790 0.1986; 0.3242 0.6942 0.4506; 0.4934 0.9063 0.4395; 0.3623 0.5255 0.6808; 0.4819 0.7779 0.6888; 0.3443 0.6614 0.9715; 0.4876 0.9074 0.9530; 0.6605 0.0114 0.2156; 0.8386 0.2258 0.1955; 0.6757 0.2045 0.4302; 0.9094 0.3780 0.4778; 0.6631 0.9930 0.7492; 0.8336 0.1960 0.6887; 0.6795 0.1771 0.9538; 0.8532 0.3880 0.9636; 0.6673 0.4781 0.2717; 0.8089 0.7765 0.2098; 0.6130 0.6611 0.4513; 0.8534 0.9215 0.4371; 0.6675 0.4907 0.6535; 0.8478 0.7670 0.7565; 0.6483 0.6770 0.9966; 0.8467 0.9383 0.9629"}}, "run_times": ["one phase's search with PET-MAD, and its r²SCAN+rVV10 relaxations in our DFT code, 2 runs (96 atoms): 278 to 316 s each on 8 vCPUs (AMD EPYC).", "one phase's r²SCAN+rVV10 relaxations in our DFT code as a clamped film, with starts and steps from PET-MAD (96 atoms): 138 s on 8 vCPUs (AMD EPYC).", "one route's r²SCAN+rVV10 relaxations and elastic bands in our DFT code, with starts and steps from PET-MAD (96 atoms): 1,768 s on 8 vCPUs (Intel Xeon).", "r²SCAN+rVV10 single points in our DFT code, with a search for lower electronic states and Bader charges (96 atoms): 737 s on 8 vCPUs (AMD EPYC 9755).", "the phases, bands and saddle relaxed again in r²SCAN, in our DFT code, with steps from PET-MAD (96 atoms): 2,228 s on 8 vCPUs (Intel Xeon).", "r²SCAN single points in our DFT code, with a search for lower electronic states (96 atoms): 1,452 s on 8 vCPUs (Intel Xeon).", "the phases, bands and saddle relaxed again in PBEsol, in our DFT code, with steps from PET-MAD (96 atoms): 931 s on 8 vCPUs (AMD EPYC).", "PBEsol single points in our DFT code, with a search for lower electronic states (96 atoms): 67 s on 8 vCPUs (AMD EPYC).", "the phases, bands and saddle relaxed again in LDA, in our DFT code, with steps from PET-MAD (96 atoms): 2,652 s on 8 vCPUs (Intel Xeon).", "LDA single points in our DFT code, with a search for lower electronic states (96 atoms): 121 s on 8 vCPUs (Intel Xeon).", "HSE06 single points in our DFT code, with a search for lower electronic states (96 atoms): 2,045 s on 16 vCPUs (AMD EPYC)."]}